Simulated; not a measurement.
{"formula": "Zr2S3", "space_group": "P2_1/m", "property": "relaxed structure and formation energy", "method": {"name": "r²SCAN", "program": "dft", "known_error": "On compounds other than oxides and halides in our tests, it missed measured formation enthalpies by 0.06 eV per atom and volumes by 1.6% on average. Its competing phases and elements may have used any of our builds. Put on one zero, their energies agreed within 0.13 meV per atom in nine of ten, but about one magnetic run in fifty ended in another state."}, "notes": ["A learned potential took the relaxation's first steps, and DFT finished it. No distortion of lower symmetry was looked for, except any that an order of spins or orbitals brings, so the crystal may be unstable against one.", "The hull is built from a list of measured and predicted phases of these elements, in the same method. Most of those were relaxed by a learned potential and then loosely by DFT, which in a few left the potential's cell as it was.", "In our tests the cohesive energies of 22 transition metals missed by 0.4 eV per atom on average, and a compound carries its elements' errors in proportion.", "A label such as Zr1 counts that element's sites, in the structure's order.", "The formation energy is relative to ω-Zr (lower in r²SCAN than its usual form) and orthorhombic S₈."], "caution": "Some of these results are doubtful; see the notes after them.", "values": {"formation_energy_eV_per_atom": -1.813, "energy_above_hull_meV_per_atom": 53, "cohesive_energy_eV_per_atom": 5.86, "band_gap_eV": 0.0, "states_at_fermi_level_per_eV_per_atom": 0.19, "unenhanced_sommerfeld_coefficient_mJ_per_K2_per_mol_of_atoms": 0.45, "density_g_per_cm3": 4.35, "volume_Å3_per_atom": 21.27, "magnetic_order": "none", "dimensions_of_bonding": 3, "is_polar": false, "nearest_neighbours_Å": {"Zr–S": 2.53}, "neighbours": {"Zr1": "6 S at 2.53 to 2.69 Å and 1 Zr at 3.18 Å [ZrS₆ octahedron, angles 86 to 93°]", "Zr2": "6 S at 2.57 to 2.70 Å and 3 Zr (1 at 3.18 and 2 at 3.49 Å) [ZrS₆ octahedron, angles 86 to 95°]", "S1": "4 Zr (1 at 2.57, 2 at 2.58 and 1 at 2.60 Å)", "S2": "3 Zr (2 at 2.53 and 1 at 2.56 Å)", "S3": "5 Zr (2 at 2.64, 2 at 2.69 and 1 at 2.70 Å)"}, "lowest_mixture_of_other_formulas": [{"formula": "Zr5S8", "space_group": "R-3m", "share_of_atoms": 0.867, "formation_energy_eV_per_atom": -1.854, "structure_is_by_analogy": true}, {"formula": "ZrS", "space_group": "P-6m2", "share_of_atoms": 0.133, "formation_energy_eV_per_atom": -1.859, "structure_is_by_analogy": true}], "energy_above_that_mixture_meV_per_atom": 42}, "measured": ["Measured on Zr2S3 (cubic): density 4.29 g/cm³ (theoretical density)."], "structure": {"cell": {"a": 6.403, "b": 3.666, "c": 9.291, "beta": 102.79}, "sites": [["Zr", "2e", 0.1425, 0.25, 0.1545], ["Zr", "2e", 0.2702, 0.25, 0.505], ["S", "2e", 0.5233, 0.25, 0.3249], ["S", "2e", 0.7559, 0.25, 0.0049], ["S", "2e", 0.9626, 0.25, 0.6625]], "relaxed_in": "r²SCAN", "before_relaxation": {"source": "a calculated one from the Alexandria database", "space_group": "P2_1/m", "cell": {"a": 6.321, "b": 3.62, "c": 9.54, "beta": 103.02}, "sites": [["Zr", "2e", 0.1368, 0.25, 0.1505], ["Zr", "2e", 0.2628, 0.25, 0.5042], ["S", "2e", 0.521, 0.25, 0.3275], ["S", "2e", 0.7479, 0.25, 0.0042], ["S", "2e", 0.9687, 0.25, 0.6674]]}}, "notes_on_the_results": {"notes": ["The states at the Fermi level are averaged over about 0.1 eV. Its bands overlap so little that this average may be what gives it most of them, so they and the Sommerfeld coefficient are only rough.", "Through its 6 S, Zr1 shares a face with 1 Zr, edges with 4 Zr, and corners with 6 Zr (Zr–S–Zr 131°). Through its 6 S, Zr2 shares a face with 1 Zr, edges with 6 Zr, and corners with 6 Zr (Zr–S–Zr 131°).", "The crystal lies 53 meV per atom above another structure of this formula, one built by analogy with a form of Zr₂Se₃, in space group C2/m. That structure has a formation energy of −1.866 eV per atom and 20.5 Å³ per atom, and is listed with 10 atoms in its primitive cell. On its own mesh of k-points, that structure's gap is zero in r²SCAN.", "No lower state came from starting with parallel spins.", "It has no gap, as the valence and conduction bands overlap, by at least 0.12 eV.", "Its bands, in r²SCAN, touch or overlap only slightly, and that functional can close a real gap."]}, "run_times": {"relaxation_and_ground_state": ["The learned potential PET-MAD, first guess at the structure, which DFT may not use (10 atoms): 19 s on 4 vCPUs (AMD EPYC).", "r²SCAN single point, 2 runs (10 atoms): 10 s (150 k-points, light settings) and 17 s (48 k-points, spin-polarised) on 4 vCPUs (AMD EPYC).", "r²SCAN single point, 3 runs (10 atoms): from 7 s (150 k-points, spin-polarised, light settings) to 9 s (432 k-points) on 16 vCPUs (AMD EPYC), summing to 25 s.", "r²SCAN relaxation (10 atoms, 180 k-points, 8 steps): 12 s on 16 vCPUs (AMD EPYC).", "r²SCAN single point with band energies, 3 runs (10 atoms, 216 k-points): from 6 s (bands at 30 k-points) to 11 s (bands at 311 k-points) on 16 vCPUs (AMD EPYC), summing to 24 s.", "Together these used 19 vCPU-minutes."]}}